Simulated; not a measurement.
{"formula": "Sc4Pd2AuZn", "space_group": "R-3m", "property": "Bader charges", "method": {"name": "r²SCAN, with Bader's analysis of the density", "program": "our DFT code", "known_error": "In our tests on over 100 crystals, our DFT code's and VASP's mean charges of an element differed by 0.01 e in the median, and by about 0.3 e at most, in perchlorates, where our DFT code's match a calculation with all the electrons."}, "notes": ["A Bader charge is not an oxidation state: in a salt it's usually smaller, and in an alloy it also counts how the atoms share the space.", "Our own script averages the atoms' charges, and gives any maximum of the density on a bond between two like atoms of a non-metal or metalloid to those atoms.", "Electrons between the atoms, as in an electride, count as an atom's unless the density has a maximum there.", "The values leave out spin–orbit coupling."], "values": {"mean_charges_e": {"Sc": 1.58, "Pd": -1.72, "Au": -1.85, "Zn": -1.05}, "mean_basin_volumes_Å3": {"Sc": 11.2, "Pd": 26.3, "Au": 28.4, "Zn": 21.5}}, "structure": {"cell": {"a": 4.696, "c": 23.162}, "sites": [["Sc", "6c", 0, 0, 0.1247], ["Sc", "6c", 0, 0, 0.3753], ["Pd", "6c", 0, 0, 0.2448], ["Au", "3a", 0, 0, 0], ["Zn", "3b", 0, 0, 0.5]], "relaxed_in": "r²SCAN", "starting_structure": "a calculated one from the Alexandria database"}, "ground_state": {"method": "r²SCAN", "program": "our DFT code", "energy_above_hull_meV_per_atom": 16, "magnetic_order": "none"}, "run_times": {"this_property": ["Our DFT code, r²SCAN single point with Bader charges (8 atoms, 784 k-points): 25 s on 4 vCPUs (AMD EPYC)."]}}